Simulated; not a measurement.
{"formula": "MgSiAs2", "space_group": "I-42d", "property": "point defect", "of": {"defect": "Si on Mg's site"}, "method": {"name": "r²SCAN supercell at one k-point, searched from several starting structures in PBEsol, corrected for its size, and set against HSE06's band edges", "program": "VASP 6.6.1, with our DFT code for the band edges and the permittivity, and pydefect 0.10.1 for the correction", "known_error": "This sort of defect wasn't checked systematically, but donors' levels deeper than 0.1 eV were 0.4 eV from measured ones on average, and anion vacancies' 0.6 eV; formation energies were 0.5 eV off for Schottky and Frenkel pairs, nearly all in halides, and a like calculation of neutral oxygen vacancies was 0.8 eV off."}, "notes": ["Charges from +2 to −2 were calculated, in a supercell of 48 atoms whose images lie 10.8 Å apart. There, at one k-point, VASP relaxed 15 defect structures with PBEsol, and then, with r²SCAN, the best at each charge that the defect held. A relaxation stops, often at its first step in the second functional, once it is predicted to gain under 4 meV more in the first or 8 meV in the second, and that gain is counted. One that runs out of steps may have up to 50 meV left. The size correction (after Kumagai and Oba) uses a static permittivity of 10.7 to 11.0 by axis.", "The remaining notes are on the crystal's structure and ground state.", "The gap in r²SCAN is typically 20 to 30% too narrow, by our tests."], "caution": "Some of these results are doubtful; see the notes after them.", "structure": {"cell": {"a": 5.917, "c": 10.686}, "sites": [["Mg", "4a", 0, 0, 0], ["Si", "4b", 0, 0, 0.5], ["As", "8d", 0.2865, 0.25, 0.125]], "relaxed_in": "r²SCAN", "starting_structure": "a calculated one from the Materials Project"}, "values": {"host_band_gap_eV": 1.81, "stable_charges": [2, 1, 0], "transition_levels": [{"charges": "+2/+1", "above_valence_band_eV": 0.95, "below_conduction_band_eV": 0.86}, {"charges": "+1/0", "above_valence_band_eV": 1.24, "below_conduction_band_eV": 0.56}], "formation_energy_with_fermi_level_at_valence_band_top_eV": {"+2": -0.23, "+1": 0.72, "0": 1.96, "-1": 4.1, "-2": 6.26}, "formation_energy_with_fermi_level_in_mid_gap_eV": 1.58, "growth_for_these_energies": {"favours_the_defect": "most", "chemical_potentials_from_elements_at_0_K_eV": {"Si": 0.0, "Mg": -1.19}, "in_equilibrium_with": ["solid SiAs (structure by analogy)"]}, "opposite_growth": {"chemical_potentials_from_elements_at_0_K_eV": {"Si": -0.28, "Mg": -1.28}, "in_equilibrium_with": ["solid Mg₃As₂ from the Materials Project", "solid MgAs₄ from the Materials Project"], "adds_to_formation_energy_eV": 0.19}, "unpaired_electrons": {"+2": 0, "+1": 1, "0": 0}, "capture_of_a_carrier": {"charge_before": 1, "captures": "hole", "zero_phonon_line_eV": 0.95, "relaxation_energy_eV": 0.34, "mean_phonon_energy_meV": 28, "huang_rhys_factor": 12.2, "classical_barrier_to_nonradiative_capture_eV": 0.27, "emission_peak_if_radiative_eV": 0.61, "emission_width_at_300_K_eV": 0.33}}, "ground_state": {"method": "r²SCAN", "program": "our DFT code", "energy_above_hull_meV_per_atom": 0, "magnetic_order": "none"}, "notes_on_the_results": {"notes": ["Aligned by the mean electrostatic potential, HSE06's valence-band top lies 0.22 eV below r²SCAN's, and its conduction-band bottom 0.07 eV above r²SCAN's, whose gap is 1.52 eV with the supercell's settings. Unless it is said below, a deep level stays put while those edges move, so its depth changes by that edge's shift.", "No negative state was found to be stable in the gap (though the crossing (0/−1) lies only 0.33 eV inside the conduction band).", "At a charge of +2, it has 4 As at 2.46 Å, where Mg had 4 As at 2.62 Å. At a charge of +1, with one unpaired electron and 60% of the atoms' spin on one Si and two As, it has 4 As at 2.48 Å, where Mg had 4 As at 2.62 Å. At a charge of 0, it has 4 As at 2.48 to 2.55 Å, where Mg had 4 As at 2.62 Å, and lies 0.3 Å off the site.", "At a charge of −2 it or the atoms near it can rearrange, but the best such structure that was found misses being stable by 0.68 eV where it comes nearest: it has 4 As at 2.40 to 2.63 Å, where Mg had 4 As at 2.62 Å, and lies 0.5 Å off the site.", "At a charge of +1 the defect can capture a hole from the valence-band top, which frees 0.95 eV. The atoms then move, by 3.7 amu^½ Å in mass-weighted distance, and give 0.34 eV to phonons, so the emission peaks at 0.61 eV. Of that relaxation, 0.05 eV is the correction for the cell's size, mostly for the ions' polarisation beyond it. The motion and its forces are only those within the cell. By the forces that set off that motion, the phonons' mean energy is 28 meV, and so the Huang–Rhys factor is 12. That makes the band 0.23 eV wide at half its height in the cold, and 0.33 eV at 300 K. The two states' parabolas cross 0.27 eV up, which is the classical barrier to capture without light. Any error in HSE06's gap passes into these energies. Stiff modes rule the phonons' mean energy, so the Huang–Rhys factor is a lower bound. In our tests in GaN, this method's emission peaks were 0.15 to 0.9 eV too low.", "With the Fermi level less than 0.12 eV above the valence-band top its energy is below zero, so it would form until it had pushed the Fermi level back.", "At a charge of −1, where it isn't stable, the last carriers may be the band's own, which only so small a cell holds near the defect. Only the nearest neighbours are listed, so longer bonds may be left out."]}, "run_times": {"this_property": ["Our DFT code, r²SCAN single point (8 atoms, 75 k-points): 7 s on 4 vCPUs (Intel Xeon).", "Our DFT code, HSE06 single point with band energies (8 atoms, 75 k-points, bands at 3 k-points): 53 s on 16 vCPUs (Intel Xeon).", "Our DFT code, r²SCAN single point with band energies (8 atoms, 5×5×5 k-mesh, bands at 4 k-points): 11 s on 4 vCPUs (Intel Xeon).", "Our DFT code, r²SCAN DFPT Γ-point phonons, permittivity and Born charges with their ground state (8 atoms, 75 k-points, 144-point k-mesh for the field's response in a reduced basis): 3.8 min on 16 vCPUs (Intel Xeon).", "pydefect, finite-size charge corrections, 17 runs: 2 to 4 s each on 4 vCPUs, summing to 46 s.", "Its runs, timed or not, include those on the perfect crystal, and any on an element, but not those behind its hull of competing phases."]}}